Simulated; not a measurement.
{"formula": "Ag2HgSnSe2S2", "space_group": "C2", "property": "orbital make-up of the electronic states", "method": {"name": "r²SCAN+rVV10, with Löwdin's projections of the states", "program": "our DFT code", "known_error": "In our tests on 61 crystals, our DFT code and VASP agreed within 0.05 eV on a centre and 1 point on a share nine times in ten, but another choice of orbitals often changes a share by 10 to 60% of itself, and typically moves a centre by 0.1 eV, or by 0.3 for an early metal's d and 0.7 for a metal's p."}, "notes": ["Our DFT code projects the states on free atoms' orbitals, made orthogonal by Löwdin's method, and our own script averages over energy, so counts and shares are approximate.", "A shell's centre is the mean energy of the middle 80% of its filled states, over all its element's atoms, and its marks are the means around their 10% and 90% points. Its count includes its share of the bonds, so a formally empty shell has one too.", "Energies are from the valence-band top, and states are counted down to −12 eV, or −17 for Hg 5d, Sn 5s, Sn 5p, Se 4p and S 3p. A shell may have gaps between its marks, so its centre is a mean and needn't be a level. Weight in a distant band can pull a mark far out, and the centre too.", "The shares of the highest filled and the lowest empty state are means over any states that are degenerate with them. Those within 0.3 eV can differ, since a flatter band nearby can outweigh that state.", "These states are calculated without spin–orbit coupling, which would split Hg 5d, Se 4p and Sn 5p, and could mix or swap the make-up of the band edges.", "The remaining notes are on the crystal's structure and ground state.", "The ground state's two gaps alone don't show whether spin–orbit coupling has inverted the bands.", "r²SCAN+rVV10 puts Cu's and Ag's filled d levels too high, so such a compound's gap is typically 0.6 to 1.1 eV too narrow, and can close."], "caution": "Some of these results are doubtful; see the notes after them.", "structure": {"cell": {"a": 13.387, "b": 5.805, "c": 5.874, "beta": 115.57}, "sites": [["Ag", "4c", 0.2461, 0, 0.2892], ["Hg", "2a", 0, 0.5574, 0], ["Sn", "2b", 0, 0.0417, 0.5], ["Se", "4c", 0.1333, 0.7854, 0.8562], ["S", "4c", 0.1157, 0.2676, 0.3624]], "relaxed_in": "r²SCAN+rVV10", "starting_structure": "a calculated one from the Open Quantum Materials Database"}, "values": {"filled_shells": {"Ag 4d": {"electrons_per_atom": 9.8, "centre_eV": -3.3, "lower_mark_eV": -4.5, "upper_mark_eV": -1.4}, "Hg 5d": {"electrons_per_atom": 10.0, "centre_eV": -6.82, "lower_mark_eV": -7.2, "upper_mark_eV": -5.5}, "Sn 5s": {"electrons_per_atom": 1.2, "centre_eV": -8.65, "lower_mark_eV": -13.9, "upper_mark_eV": -4.9}, "Sn 5p": {"electrons_per_atom": 2.0, "centre_eV": null, "lower_mark_eV": null, "upper_mark_eV": -2.0}, "Se 4p": {"electrons_per_atom": 4.7, "centre_eV": -2.83, "lower_mark_eV": -5.7, "upper_mark_eV": -0.6}, "S 3p": {"electrons_per_atom": 4.8, "centre_eV": -3.19, "lower_mark_eV": -6.1, "upper_mark_eV": -0.8}}, "shares_within_0.3_eV_of_the_valence_band_top_percent": {"Se 4p": 40, "S 3p": 31, "Ag 4d": 25, "Hg 5d": 1, "Sn 5p": 1, "the rest": 3}, "shares_within_0.3_eV_of_the_conduction_band_bottom_percent": {"Se 4p": 25, "S 3p": 12, "Sn 5s": 11, "Ag 4d": 8, "Hg 5d": 1, "the rest": 43}, "shares_of_the_highest_filled_state_percent": {"S 3p": 39, "Se 4p": 32, "Ag 4d": 25, "Hg 5d": 1, "the rest": 2}, "shares_of_the_lowest_empty_state_percent": {"Se 4p": 25, "Sn 5s": 11, "Ag 4d": 9, "S 3p": 7, "the rest": 47}}, "ground_state": {"method": "r²SCAN+rVV10", "program": "our DFT code", "energy_above_hull_meV_per_atom": 29, "magnetic_order": "none"}, "notes_on_the_results": {"notes": ["Part of Sn 5p lies far down, among the s bands, which pull its lower mark down to −13.2 eV, and can pull its centre too, which comes out at −5.87 eV, so neither is given as a value.", "At the conduction-band bottom the band is so light that few k-points lie near it, so the shares within 0.3 eV of it may be off by 10 points.", "The rest of the states lies in shells that aren't named, such as most elements' outer s, or in no orbital, as between the atoms. At the conduction-band bottom it is so large that the named shells are a poor description. Most metals' empty p shells aren't projected on, so their neighbours' counts and shares take in part of that weight."]}, "run_times": {"this_property": ["Our DFT code, r²SCAN+rVV10 single point with density of states (8 atoms, 6×6×6 k-mesh, 11×11×11 k-mesh for the density of states): 50 s on 16 vCPUs (Intel Xeon)."]}}